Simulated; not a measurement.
{"formula": "SrCaF4", "space_group": "R-3m", "property": "point defect", "of": {"defect": "Sr vacancy"}, "method": {"name": "r²SCAN supercell at one k-point, searched from several starting structures in PBEsol, corrected for its size, and set against HSE06's band edges", "program": "VASP 6.6.1, with our DFT code for the band edges and the permittivity, and pydefect 0.10.1 for the correction"}, "notes": ["Charges from +2 to −2 were calculated, in a supercell of 66 atoms whose images lie 10.5 Å apart. There, at one mean-value k-point, away from Γ, VASP relaxed 31 defect structures with PBEsol, and then, with r²SCAN, the best at each charge that the defect held. A relaxation stops, often at its first step in the second functional, once it is predicted to gain under 4 meV more in the first or 8 meV in the second, and that gain is counted. One that runs out of steps may have up to 50 meV left. The size correction (after Kumagai and Oba) uses a static permittivity of 6.8 to 7.6 by axis.", "At a charge of 0 or above, the vacancy's holes can bond the anions around it in many ways. So further starting structures brought those anions together, or moved one towards the empty site. The most promising new structures, if any, were also relaxed in r²SCAN, and count where it finds them clearly lower. A still lower one isn't ruled out.", "The remaining notes are on the crystal's structure and ground state.", "The gap of a halide in r²SCAN is typically 25 to 35% too narrow, by our tests."], "caution": "Some of these results are doubtful; see the notes after them.", "structure": {"cell": {"a": 3.979, "c": 19.408}, "sites": [["Sr", "3a", 0, 0, 0], ["Ca", "3b", 0, 0, 0.5], ["F", "6c", 0, 0, 0.1292], ["F", "6c", 0, 0, 0.3794]], "relaxed_in": "r²SCAN", "starting_structure": "a calculated one from the Alexandria database"}, "values": {"host_band_gap_eV": 9.04, "stable_charges": [1, 0, -1, -2], "further_charges_may_be_stable": true, "transition_levels": [{"charges": "+1/0", "above_valence_band_eV": 1.09, "below_conduction_band_eV": 7.95}, {"charges": "0/-1", "above_valence_band_eV": 1.57, "below_conduction_band_eV": 7.47}, {"charges": "-1/-2", "above_valence_band_eV": 1.85, "below_conduction_band_eV": 7.19}], "formation_energy_with_fermi_level_at_valence_band_top_eV": {"+1": 3.1, "0": 4.19, "-1": 5.76, "-2": 7.62}, "formation_energy_with_fermi_level_in_mid_gap_eV": -1.42, "growth_for_these_energies": {"favours_the_defect": "most", "chemical_potentials_from_elements_at_0_K_eV": {"Sr": -10.54}, "in_equilibrium_with": ["the phases into which the crystal would decompose, in its place", "F₂ gas at 1000 K and 1 bar", "solid SrF₂ from the Materials Project"]}, "opposite_growth": {"chemical_potentials_from_elements_at_0_K_eV": {"Sr": 0.0}, "in_equilibrium_with": ["the phases into which the crystal would decompose, in its place", "elemental Sr"], "adds_to_formation_energy_eV": 10.54}, "unpaired_electrons": {"+1": 1, "0": 0, "-1": 1, "-2": 0}, "capture_of_a_carrier": {"charge_before": -1, "captures": "electron", "zero_phonon_line_eV": 7.19, "relaxation_energy_eV": 3.61, "mean_phonon_energy_meV": 46, "huang_rhys_factor": 79.0, "classical_barrier_to_nonradiative_capture_eV": 0.89, "emission_peak_if_radiative_eV": 3.58, "emission_width_at_300_K_eV": 1.14}}, "ground_state": {"method": "r²SCAN", "program": "our DFT code", "energy_above_hull_meV_per_atom": 15, "magnetic_order": "none"}, "notes_on_the_results": {"notes": ["Aligned by the mean electrostatic potential, HSE06's valence-band top lies 1.04 eV below r²SCAN's, and its conduction-band bottom 0.37 eV above r²SCAN's, whose gap is 7.62 eV with the supercell's settings. Unless it is said below, a deep level stays put while those edges move, so its depth changes by that edge's shift.", "At a charge of −2, its 8 nearest F (at first 2.47 to 2.51 Å away) move by 0.1 to 0.3 Å outwards. At a charge of −1, with one unpaired electron and 97% of the atoms' spin on two F, its 8 nearest F (at first 2.47 to 2.51 Å away) move by up to 0.3 Å outwards and 0.5 Å inwards. At a charge of 0, one F atom nearby moves 1.7 Å towards the site, and then has 2 F at 1.71 Å. At a charge of +1, with one unpaired electron and 39% of the atoms' spin on one F, one F atom nearby moves 1.7 Å towards the site, and then has 2 F at 1.71 Å.", "These energies put the crystal 15 meV per atom above its competing phases of other formulas, which is within the functional's error, so it is taken as level with them, which narrows the chemical potentials' range or fixes them.", "At a charge of −1 the defect can capture an electron from the conduction-band bottom, which frees 7.19 eV. The atoms then move, by 6.0 amu^½ Å in mass-weighted distance, and give 3.61 eV to phonons, so the emission peaks at 3.58 eV. Of that relaxation, 0.68 eV is the correction for the cell's size, mostly for the ions' polarisation beyond it. The motion and its forces are only those within the cell. By the forces that set off that motion, the phonons' mean energy is 46 meV, and so the Huang–Rhys factor is 79. That makes the band 0.96 eV wide at half its height in the cold, and 1.14 eV at 300 K. The two states' parabolas cross 0.89 eV up, which is the classical barrier to capture without light. Any error in HSE06's gap passes into these energies. Stiff modes rule the phonons' mean energy, so the Huang–Rhys factor is a lower bound. In our tests in GaN, this method's emission peaks were 0.15 to 0.9 eV too low.", "With the Fermi level at the valence-band top, Ca on Sr's site and a distant vacancy of Ca together cost 1.0 eV less, so there this vacancy may turn into such a pair.", "With the Fermi level at the valence-band top, the formation energy is 4.97 eV at a charge of +2. By these runs that charge is never stable, and in a larger cell the defect may not keep it.", "F₂ is taken as no richer than at 1000 K and 1 bar, and all else is at 0 K. With the Fermi level less than 5.23 eV below the conduction-band bottom its energy is below zero, so it would form until it had pushed the Fermi level back.", "By this method, the last hole at a charge of +1 is bound hardly more deeply, if at all, than one that traps itself in the perfect crystal, which gains 2.08 eV with its self-interaction avoided. So it may belong or pass to the host, and that charge may not be stable. Only the nearest neighbours are listed, so longer bonds may be left out. HSE06 often makes so wide a gap too narrow, by a few tenths of an eV or, in the widest, by over 2 eV, so levels may lie further from one edge or both than is given, and one just inside the true gap may be missed. The edges' error also passes into the formation energies of charged states, and of those with a shallow or localised carrier.", "Another form of this crystal is 1 meV per atom lower, so this one may be unstable to a distortion that this supercell can't hold."], "on_the_method": {"known_error": "This sort of defect wasn't checked systematically, but donors' levels deeper than 0.1 eV were 0.4 eV from measured ones on average, and anion vacancies' 0.6 eV; formation energies were 0.5 eV off for Schottky and Frenkel pairs, nearly all in halides, and a like calculation of neutral oxygen vacancies was 0.8 eV off."}}, "run_times": {"this_property": ["Our DFT code, r²SCAN single point (6 atoms, 108 k-points): 5 s on 4 vCPUs (Intel Xeon).", "Our DFT code, HSE06 single point with band energies (6 atoms, 64 k-points, bands at 1 k-point): 9 s on 16 vCPUs (AMD EPYC).", "Our DFT code, r²SCAN single point with band energies (6 atoms, 256 k-points, bands at 4 k-points): 8 s on 4 vCPUs (Intel Xeon).", "Our DFT code, r²SCAN DFPT Γ-point phonons, permittivity and Born charges with their ground state (6 atoms, 108 k-points, further k-points of its own for the field's response): 30 s on 4 vCPUs (Intel Xeon).", "pydefect, finite-size charge corrections, 31 runs: 1 to 3 s each on 4 vCPUs (AMD EPYC), summing to 73 s.", "Its runs, timed or not, include those on the perfect crystal, and any on an element, but not those behind its hull of competing phases."]}}